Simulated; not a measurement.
{"formula": "Au8Zn2Al3", "space_group": "Cmmm", "property": "Bader charges", "method": {"name": "r²SCAN, with Bader's analysis of the density", "program": "our DFT code", "known_error": "In our tests on over 100 crystals, our DFT code's and VASP's mean charges of an element differed by 0.01 e in the median, and by about 0.3 e at most, in perchlorates, where our DFT code's match a calculation with all the electrons."}, "notes": ["Sites are numbered by element in the order of the structure's list, and are given only where an element's atoms differ by 0.05 e or more.", "A Bader charge is not an oxidation state: in a salt it's usually smaller, and in an alloy it also counts how the atoms share the space.", "Our own script averages the atoms' charges, and gives any maximum of the density on a bond between two like atoms of a non-metal or metalloid to those atoms.", "Electrons between the atoms, as in an electride, count as an atom's unless the density has a maximum there.", "The values leave out spin–orbit coupling."], "values": {"mean_charges_e": {"Au": -0.9, "Zn": 0.58, "Al": 2.01}, "charges_of_unlike_sites_e": {"Au1": -0.77, "Au2": -1.04, "Au3": -0.89, "Al1": 2.05, "Al2": 1.99}, "mean_basin_volumes_Å3": {"Au": 23.3, "Zn": 11.7, "Al": 6.2}}, "structure": {"cell": {"a": 7.872, "b": 13.048, "c": 4.442}, "sites": [["Au", "4i", 0, 0.1574, 0], ["Au", "4i", 0, 0.3837, 0], ["Au", "8q", 0.2216, 0.1133, 0.5], ["Zn", "4j", 0, 0.2686, 0.5], ["Al", "2c", 0.5, 0, 0.5], ["Al", "4g", 0.2084, 0, 0]], "relaxed_in": "r²SCAN", "starting_structure": "a calculated one from the Alexandria database"}, "ground_state": {"method": "r²SCAN", "program": "our DFT code", "energy_above_hull_meV_per_atom": 52, "magnetic_order": "none"}, "run_times": {"this_property": ["Our DFT code, r²SCAN single point with Bader charges (13 atoms, 384 k-points): 16 s on 16 vCPUs (AMD EPYC)."]}}